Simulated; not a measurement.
{"formula": "Ag(NH3)I", "space_group": "P2_1/m", "property": "refractive index and optical absorption", "method": {"name": "r²SCAN+rVV10 by independent particles, moved to HSE06's gap, without excitons, local fields, phonons or spin–orbit coupling", "program": "dft", "known_error": "In our tests on 54 crystals with direct gaps over 1.2 eV, it missed the refractive index measured below the gap by 3% on average, while Abbe numbers were about a quarter too high, and absorption near the edge was often only half the measured."}, "notes": ["Local fields would lower the index and the absorption most for light polarised perpendicular to its chains. If p, d or f levels of I form a band edge, spin–orbit coupling mixes them, which can brighten a weak or forbidden transition, though not one that parity forbids, and can shrink the spread between polarisations.", "The onsets share the error of HSE06's gap. In our tests on 80 compounds of Cu or Ag, HSE06 missed the measured gap by 0.35 eV on average, and was usually too narrow.", "The remaining notes are on the crystal's structure and ground state.", "r²SCAN+rVV10 puts Cu's and Ag's filled d levels too high, so such a compound's gap is typically 0.6 to 1.1 eV too narrow, and can close."], "values": {"refractive_index_at_long_wavelengths": 2.01, "electronic_permittivity": 4.05, "refractive_index_at_589_nm": 2.08, "refractive_index_at_589_nm_by_polarisation": {"along b": 2.02, "at 3° from c": 2.05, "nearly perpendicular to the bc plane": 2.17}, "birefringence_at_long_wavelengths": 0.116, "birefringence_at_589_nm": 0.141, "abbe_number": 20, "onset_of_direct_absorption_at_1_per_μm_eV": 3.59, "onset_above_band_gap_eV": 0.42, "onset_of_direct_absorption_at_10_per_μm_eV": 4.44, "direct_absorption_at_589_nm_per_μm": 0, "efficiency_of_an_ideal_solar_cell_0.5_μm_thick_by_direct_absorption_percent": 1.1}, "structure": {"cell": {"a": 4.457, "b": 5.964, "c": 6.996, "beta": 96.27}, "sites": [["Ag", "2e", 0.1332, 0.25, 0.0219], ["N", "2e", 0.9677, 0.25, 0.3106], ["H", "2e", 0.1406, 0.25, 0.4185], ["H", "4f", 0.1627, 0.6128, 0.6722], ["I", "2e", 0.5515, 0.25, 0.7656]], "relaxed_in": "r²SCAN+rVV10", "starting_structure": "a calculated one, made by putting other elements into a structure from the Materials Project or the Crystallography Open Database and relaxing it with the learned potential PET-OMat"}, "ground_state": {"method": "r²SCAN+rVV10", "program": "dft", "energy_above_hull_meV_per_atom": 41, "magnetic_order": "none"}, "notes_on_the_results": {"notes": ["Every transition is moved up by 0.71 eV, which makes the least direct gap 3.24 eV, as in HSE06. The band gap in HSE06 is 3.16 eV, and without phonons nothing is absorbed between the two.", "The transition across r²SCAN+rVV10's least direct gap, at Γ, is forbidden or nearly so: its Kane energy 2|p|²/m is under 0.01 eV. The first transition at that point whose mean Kane energy is 1 eV or more lies 0.34 eV higher.", "Direct absorption that is under 1 per μm, but can still matter in a thick piece, begins at the least direct gap of 3.24 eV.", "Some polarisation reaches 1 per μm at 3.57 eV, and at 3.91 eV all of them do, a spread of 0.34 eV. The first polarisation lies at 21° from a and the last at 9° from c, 85° apart.", "Up to 10 eV, the mean ε₂, smoothed by 0.1 eV, has peaks of 7.8 at 6.4 eV, 6.0 at 7.8 eV and 3.6 at 9.3 eV.", "Sunlight (AM1.5G) offers 1.2 mA/cm² above the band gap of 3.16 eV, of which a film 500 nm thick on a mirror, with no reflection at its front, absorbs 0.4 by direct transitions. With only the radiative loss of a perfect absorber with that gap, a film's efficiency would be 1.1%.", "Spin–orbit coupling, which is left out, narrows the band gap by 0.07 eV, but hardly changes the least direct one."]}, "run_times": {"this_property": ["HSE06 single point with band energies (12 atoms, 54 k-points, bands at 5 k-points): 12 s on 16 vCPUs (AMD EPYC).", "r²SCAN+rVV10 single point with independent-particle optics (12 atoms, 90 k-points, 45-point k-mesh for the optics, 83 bands, k·p interpolation between the k-points): 53 s on 4 vCPUs (Intel Xeon).", "r²SCAN+rVV10 single point with independent-particle optics (12 atoms, 90 k-points, 1 k-point for the optics, 21 empty bands): 26 s on 4 vCPUs (Intel Xeon).", "Together these used 8.5 vCPU-minutes."]}}